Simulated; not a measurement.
{"formula": "AlTi2O5", "space_group": "Cmcm", "property": "Bader charges", "method": {"name": "r²SCAN+U (U = 1.4 eV on Ti), with Bader's analysis of the density", "program": "our DFT code", "known_error": "In our tests on over 100 crystals, our DFT code's and VASP's mean charges of an element differed by 0.01 e in the median, and by about 0.3 e at most, in perchlorates, where our DFT code's match a calculation with all the electrons."}, "notes": ["Sites are numbered by element in the order of the structure's list, and are given only where an element's atoms differ by 0.05 e or more.", "A Bader charge is not an oxidation state: in a salt it's usually smaller, and in an alloy it also counts how the atoms share the space.", "Our own script averages the atoms' charges, and gives any maximum of the density on a bond between two like atoms of a non-metal or metalloid to those atoms.", "The remaining notes are on the crystal's structure and ground state.", "r²SCAN+U can choose the wrong magnetic order, or give one to a crystal that really has none.", "A U can give moments to a compound with one d electron that really has none, as it does the metal SrVO₃, and VO₂, whose ions really pair."], "caution": "The crystal's structure or ground state is in some doubt; see the notes after the results.", "structure": {"cell": {"a": 3.714, "b": 9.852, "c": 9.541}, "sites": [["Al", "4c", 0, 0.1889, 0.25], ["Ti", "8f", 0, 0.1312, 0.5737], ["O", "4c", 0, 0.7397, 0.25], ["O", "8f", 0, 0.0558, 0.1165], ["O", "8f", 0, 0.3128, 0.085]], "relaxed_in": "r²SCAN+U (U = 1.4 eV on Ti)", "starting_structure": "a calculated one from the Alexandria database"}, "values": {"mean_charges_e": {"Al": 2.59, "Ti": 2.22, "O": -1.41}, "charges_of_unlike_sites_e": {"O1": -1.54, "O2": -1.36, "O3": -1.39}, "mean_basin_volumes_Å3": {"Al": 3.2, "Ti": 7.8, "O": 13.7}}, "ground_state": {"method": "r²SCAN+U", "program": "our DFT code", "energy_above_hull_meV_per_atom": 34, "magnetic_order": "ferromagnetic", "kind_of_order_is_decided_in_this_method": false}, "notes_on_the_results": {"notes": ["The remaining notes are on the crystal's structure and ground state.", "The magnetic order is undecided, since the lowest states are too close to rank with confidence."]}, "run_times": {"this_property": ["Our DFT code, r²SCAN+U single point with Bader charges (16 atoms, 240 k-points, spin-polarised): 16 s on 16 vCPUs (AMD EPYC)."]}}